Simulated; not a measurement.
{"formula": "Ba3W2O9", "space_group": "R-3c", "property": "point defect", "of": {"defect": "C on O's site", "site": ["O", "36f", -0.0014, 0.1604, 0.0897]}, "method": {"name": "DD-RSH-CAM supercell at one k-point, with the atoms held where r²SCAN left them after a search in PBEsol, and corrected for its size", "program": "VASP 6.6.1, with our DFT code for the band gap and the permittivities, and pydefect 0.10.1 for the correction", "known_error": "Four deep acceptors' levels were 0.4 to 1.2 eV deeper than measured."}, "notes": ["The remaining notes are on the crystal's structure and ground state.", "In a wide-gap oxide of Ti, V, Nb, Ta, Mo or W, the gap in r²SCAN is typically 0 to 15% below the measured edge of absorption, by our tests."], "caution": "Some of these results are doubtful; see the notes after them.", "structure": {"cell": {"a": 10.158, "c": 13.996}, "sites": [["Ba", "18e", 0.3291, 0, 0.25], ["W", "12c", 0, 0, 0.145], ["O", "18e", 0.8549, 0, 0.25], ["O", "36f", -0.0014, 0.1604, 0.0897]], "relaxed_in": "r²SCAN", "starting_structure": "a measured one from the Crystallography Open Database"}, "values": {"host_band_gap_eV": 6.46, "stable_charges": [4, 3, 2, 1, -2], "further_charges_may_be_stable": true, "transition_levels": [{"charges": "+4/+3", "above_valence_band_eV": 3.54, "below_conduction_band_eV": 2.92}, {"charges": "+3/+2", "above_valence_band_eV": 3.59, "below_conduction_band_eV": 2.87}, {"charges": "+2/+1", "above_valence_band_eV": 3.7, "below_conduction_band_eV": 2.76}, {"charges": "+1/-2", "above_valence_band_eV": 4.25, "below_conduction_band_eV": 2.21}]}, "ground_state": {"method": "r²SCAN", "program": "our DFT code", "energy_above_hull_meV_per_atom": 0, "magnetic_order": "none"}, "notes_on_the_results": {"notes": ["Charges from +4 to −2 were calculated, in a supercell of 56 atoms whose images lie 10.2 Å apart. There, at one mean-value k-point, away from Γ, VASP relaxed 22 defect structures with PBEsol, and then, with r²SCAN, the best at each charge that the defect held. A relaxation stops, often at its first step in the second functional, once it is predicted to gain under 4 meV more in the first or 8 meV in the second, and that gain is counted. One that runs out of steps may have up to 50 meV left. The size correction (after Kumagai and Oba) uses a static permittivity of 17.2 to 18.2 by axis. Of two sites it is on the one that is lowest at a charge of −2, by 0.04 eV in PBEsol. Its other charges were started only there, and on another site its levels may differ.", "VASP then ran DD-RSH-CAM on seven of the defect's structures and on the perfect cell, with the atoms held. Those are the states that were stable in r²SCAN or might become so, and the hybrid hasn't tested any other charge. The valence-band top is the perfect cell's highest level, moved by r²SCAN's step from its k-point to the true top, and the gap of 6.5 eV is DD-RSH-CAM's by our DFT code. These values leave out spin–orbit coupling, which narrows the ground state's gap by 0.05 eV. DD-RSH-CAM's share of exact exchange falls from 100% at short range to 26% at long range, which is the inverse of the crystal's electronic permittivity, and is half way between at 0.3 Å. Where a band edge is made of d levels whose shell isn't full, DD-RSH-CAM's gap can be far too wide: by 1 to 3 eV in the monoxides from MnO to NiO (Liu et al., 2020, J. Phys.: Condens. Matter 32, 015502). In our tests it is 0.7 eV too wide in TiO₂, whose shell is empty, and in LiCoO₂, whose cobalt has no moment, it is 6.5 eV where HSE06 gives 4.2.", "As the Fermi level rises through the gap, the defect's charge goes from +4 to +3, then +2, then +1, then −2. (+4/+3) lies 3.54 eV above the valence-band top and 2.92 eV below the conduction-band bottom. (+3/+2) lies 3.59 eV above the valence-band top and 2.87 eV below the conduction-band bottom. (+2/+1) lies 3.70 eV above the valence-band top and 2.76 eV below the conduction-band bottom. (+1/−2) lies 4.25 eV above the valence-band top and 2.21 eV below the conduction-band bottom. It takes more than one electron at once (negative U), and there the charge 0 lies 0.35 eV higher and −1 lies 0.40 eV higher.", "Counting from the valence-band top, the study from r²SCAN's energies, in HSE06's gap of 5.0 eV, has (+4/+3) at 2.41 eV; (+3/+2) at 2.56 eV; (+2/−1) at 3.02 eV; (−1/−2) at 3.03 eV. That puts (+4/+3) 2.60 eV, (+3/+2) 2.45 eV, (+2/−1) 1.99 eV and (−1/−2) 1.98 eV below HSE06's conduction-band bottom.", "At a charge of −2, it has 1 W at 1.79 Å, where O had 1 W at 1.81 Å. At a charge of +1, with one unpaired electron and 76% of the atoms' spin on two W, it has 2 O at 1.42 Å, where O had 1 W at 1.81 Å (of which 1 W is now 2.14 Å away), and lies 1.5 Å off the site. At a charge of +2, it has 2 O at 1.42 Å, where O had 1 W at 1.81 Å (of which 1 W is now 2.13 Å away), and lies 1.4 Å off the site. At a charge of +3, with one unpaired electron and 57% of the atoms' spin on one W and one C, it has 2 O at 1.37 Å, where O had 1 W at 1.81 Å (of which 1 W is now 2.18 Å away), and lies 1.4 Å off the site. At a charge of +4, it has 2 O at 1.31 Å, where O had 1 W at 1.81 Å (of which 1 W is now 2.37 Å away), and lies 1.3 Å off the site, and 2 O atoms have moved 0.6 to 0.8 Å towards the defect's site.", "At a charge of +1, DD-RSH-CAM leaves a force of 1.5 eV/Å, net of any in the perfect cell, on an atom, so that state might gain up to some tenths of an eV by relaxing.", "No charge more positive than +4 was calculated, though it may reach one, so a level may be missing. Only the nearest neighbours are listed, so longer bonds may be left out.", "The charges +3 and +2 are stable by 0.06 eV at most, which is within this method's error, so they may not all be stable."]}, "run_times": {"this_property": ["Our DFT code, r²SCAN DFPT permittivity and Born charges with their ground state (28 atoms, 3×3×3 k-mesh, further k-points of its own for the field's response): 15 s on 16 vCPUs (AMD EPYC).", "Our DFT code, RPA@r²SCAN dielectric matrix at one q-point with its ground state (28 atoms, 4 k-points, 1,739 empty bands, 150 eV screening cutoff): 57 s on 16 vCPUs (AMD EPYC).", "Our DFT code, DD-RSH-CAM single point (28 atoms, 3×3×3 k-mesh): 74 s on 16 vCPUs (AMD EPYC).", "Our DFT code, DD-RSH-CAM's screened stand-in single point with band energies (28 atoms, 3×3×3 k-mesh, bands at 2 k-points): 99 s on 16 vCPUs (AMD EPYC).", "Our DFT code, HSE06 single point with band energies (28 atoms, 3×3×3 k-mesh, bands at 2 k-points): 1.7 min on 16 vCPUs (AMD EPYC).", "Our DFT code, r²SCAN single point with band energies (28 atoms, 54 k-points, bands at 4 k-points): 16 s on 4 vCPUs (AMD EPYC).", "Our DFT code, r²SCAN DFPT Γ-point phonons, permittivity and Born charges with their ground state (28 atoms, 3×3×3 k-mesh, further k-points of its own for the field's response): 56 s on 16 vCPUs (AMD EPYC).", "pydefect, finite-size charge corrections, 29 runs: 2 to 3 s each on 4 vCPUs, summing to 66 s.", "Its runs, timed or not, include those on the perfect crystal, and the semilocal search for the defect's structures."]}}